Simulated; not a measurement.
{"formula": "Ba8Au3Zn", "space_group": "R-3m", "property": "Bader charges", "method": {"name": "r²SCAN+rVV10, with Bader's analysis of the density", "program": "our DFT code", "known_error": "In our tests on over 100 crystals, our DFT code's and VASP's mean charges of an element differed by 0.01 e in the median, and by about 0.3 e at most, in perchlorates, where our DFT code's match a calculation with all the electrons."}, "notes": ["A Bader charge is not an oxidation state: in a salt it's usually smaller, and in an alloy it also counts how the atoms share the space.", "Our own script averages the atoms' charges, and gives any maximum of the density on a bond between two like atoms of a non-metal or metalloid to those atoms.", "The values leave out spin–orbit coupling.", "The remaining notes are on the crystal's structure and ground state.", "r²SCAN+rVV10 can give a metal moments that are too large, or that the real one lacks, and can choose the wrong order."], "caution": "Some of these results are doubtful; see the notes after them.", "structure": {"cell": {"a": 9.527, "c": 22.106}, "sites": [["Ba", "6c", 0, 0, 0.2481], ["Ba", "18h", 0.1629, 0.8371, 0.0864], ["Au", "9d", 0.5, 0, 0.5], ["Zn", "3b", 0, 0, 0.5]], "relaxed_in": "r²SCAN+rVV10", "starting_structure": "a calculated one from the Alexandria database"}, "values": {"mean_charges_e": null}, "ground_state": {"method": "r²SCAN+rVV10", "program": "our DFT code", "energy_above_hull_meV_per_atom": 55, "magnetic_order": "ferromagnetic", "kind_of_order_is_decided_in_this_method": false}, "notes_on_the_results": {"notes": ["A run for this analysis departs from the ground state's: a moment differs by 0.60 μB. So one of the two isn't converged, or they are in different states. For that reason its figures, which follow, don't count as the crystal's values.", "Bader charges, in e, as each element's mean: Ba +0.81, Au −1.66 and Zn −1.54.", "The atoms' regions have mean volumes, in Å³, of: Ba 47.5, Au 49.1 and Zn 51.8.", "The remaining notes are on the crystal's structure and ground state.", "The magnetic order is undecided, since no order with opposed spins was tried.", "Spin–orbit coupling takes the ground state's density of states at the Fermi level from 0.96 to 1.20 per eV per atom. So large a change may come from a sharp peak, and is then unreliable."]}, "run_times": {"this_property": ["Our DFT code, r²SCAN+rVV10 single point with Bader charges, 2 runs (12 atoms, 196 k-points, spin-polarised): 2.3 to 2.9 min each on 16 vCPUs (AMD EPYC)."]}}